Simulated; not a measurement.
{"formula": "AuGeTe", "space_group": "Pca2_1", "property": "Bader charges", "method": {"name": "r²SCAN, with Bader's analysis of the density", "program": "our DFT code", "known_error": "In our tests on over 100 crystals, our DFT code's and VASP's mean charges of an element differed by 0.01 e in the median, and by about 0.3 e at most, in perchlorates, where our DFT code's match a calculation with all the electrons."}, "notes": ["A Bader charge is not an oxidation state: in a salt it's usually smaller, and in an alloy it also counts how the atoms share the space.", "Our own script averages the atoms' charges, and gives any maximum of the density on a bond between two like atoms of a non-metal or metalloid to those atoms.", "Electrons between the atoms, as in an electride, count as an atom's unless the density has a maximum there.", "The values leave out spin–orbit coupling."], "caution": "The crystal's structure or ground state is in some doubt; see the notes after the results.", "structure": {"cell": {"a": 6.517, "b": 6.644, "c": 6.53}, "sites": [["Au", "4a", 0.0171, 0.2225, 0], ["Ge", "4a", 0.1173, 0.1228, 0.3738], ["Te", "4a", 0.1194, 0.635, 0.1123]], "relaxed_in": "r²SCAN", "starting_structure": "a calculated one from the Alexandria database"}, "values": {"mean_charges_e": {"Au": -0.46, "Ge": 0.53, "Te": -0.08}, "mean_basin_volumes_Å3": {"Au": 23.2, "Ge": 18.6, "Te": 28.8}}, "ground_state": {"method": "r²SCAN", "program": "our DFT code", "energy_above_hull_meV_per_atom": 44, "magnetic_order": "none"}, "notes_on_the_results": {"notes": ["The remaining notes are on the crystal's structure and ground state.", "Another structure of this formula, one from Alexandria in space group Pmn2_1, lies 9 meV per atom below the crystal."]}, "run_times": {"this_property": ["Our DFT code, r²SCAN single point with Bader charges (12 atoms, 320 k-points): 26 s on 16 vCPUs (AMD EPYC)."]}}